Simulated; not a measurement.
{"formula": "MnFeSiO4", "space_group": "Pnma", "property": "phonon spectrum", "method": {"name": "harmonic phonons by finite displacements in r²SCAN+U", "program": "The DFT code for the forces and phonopy 4.13 for the interpolation, with our own scripts for the force constants and sums", "known_error": "In our tests of r²SCAN on magnetic insulators, mostly with a U, the highest optical frequency at Γ, without any longitudinal shift, was typically 1% from the measured one and at worst 35% (17 crystals), and the entropy, which lacks the spins' part, up to 22% too low (4)."}, "notes": ["The force constants are from frozen waves at 8 distinct wavevectors, on a superlattice that is at least 9 Å across.", "The LO–TO splitting is from Born charges and ε∞ found by perturbation theory with PBEsol+U, on the crystal as relaxed in PBEsol+U, with a U of 3.5 eV on Fe and 3.9 eV on Mn, so the longitudinal modes and the highest frequency are less sure than the rest.", "The optical frequencies at Γ are without the shift of the longitudinal modes.", "On a superlattice under 10 Å across the displacements may be off by 5% or more, since it has few of the long waves on which they rest.", "The sums over the modes are given whether or not the crystal survives to each temperature, and leave out anharmonicity, thermal expansion and the spins' part.", "An instability between the calculated wavevectors could be missed, as could a weak one to a uniform strain.", "The Debye temperature is that of a Debye spectrum with the same mean frequency, and can lie far from the usual one, which rests on the sound waves.", "The dispersion's lines are in the reciprocal axes of the conventional cell, and run from Γ up to the wave that doubles the primitive cell. A point with * is interpolated, which is least sure for the lowest branches, and can make a real mode imaginary. At ζ = 0 the longitudinal modes have their shift for that direction. On a superlattice under 10 Å across, a low mode with * can be off by half or more, as one was in our test of HfVGe.", "Wavevectors q are in the reciprocal axes of the conventional cell.", "The remaining notes are on the crystal's structure and ground state.", "In our tests on oxides, the gap in r²SCAN with a U missed measured ones by 0.5 eV on average, and was about as often too wide as too narrow.", "r²SCAN+U can choose the wrong magnetic order, or give one to a crystal that really has none."], "structure": {"cell": {"a": 10.438, "b": 6.2, "c": 4.881}, "sites": [["Mn", "4a", 0, 0, 0], ["Fe", "4c", 0.2184, 0.25, 0.4817], ["Si", "4c", 0.3998, 0.25, 0.9311], ["O", "4c", 0.0451, 0.25, 0.7062], ["O", "4c", 0.4048, 0.25, 0.2627], ["O", "8d", 0.1686, 0.5387, 0.2912]], "relaxed_in": "r²SCAN+U (U = 1.7 eV on Mn and 2.5 eV on Fe)", "starting_structure": "a calculated one from the Materials Project"}, "values": {"has_imaginary_modes": false, "highest_frequency_cm-1": 1019, "optical_frequencies_at_gamma_cm-1": [32, 88, 97, 106, 107, 114, 124, 137, 142, 153, 157, 160, 174, 177, 178, 181, 181, 183, 187, 197, 215, 217, 234, 242, 243, 248, 254, 265, 271, 273, 279, 283, 285, 288, 291, 292, 298, 302, 314, 319, 321, 324, 345, 348, 351, 372, 385, 398, 403, 424, 433, 439, 456, 468, 471, 489, 491, 498, 535, 538, 546, 550, 557, 564, 577, 812, 816, 821, 821, 842, 846, 850, 852, 858, 885, 894, 913, 940, 944, 951, 952], "highest_longitudinal_frequency_at_gamma_cm-1": 1019, "frequencies_at_zone_boundary_cm-1": {"q = (1/2, 0, 0)": [32, 32, 59, 59, 87, 87, 95, 95, 110, 110, 150, 150, 159, 159, 165, 165, 172, 172, 182, 182, 189, 189, 205, 205, 234, 234, 238, 238, 256, 256, 266, 266, 277, 277, 288, 288, 299, 299, 299, 299, 311, 311, 333, 333, 335, 335, 349, 349, 389, 389, 390, 390, 430, 430, 455, 455, 469, 469, 494, 494, 530, 530, 546, 546, 548, 548, 573, 573, 816, 816, 823, 823, 844, 844, 855, 855, 890, 890, 914, 914, 942, 942, 956, 956], "q = (0, 0, 1/2)": [67, 67, 100, 100, 107, 107, 114, 114, 129, 129, 134, 134, 141, 141, 171, 171, 176, 176, 184, 184, 198, 198, 215, 215, 222, 222, 226, 226, 237, 237, 240, 240, 254, 254, 282, 282, 286, 286, 293, 293, 302, 302, 314, 314, 317, 317, 355, 355, 403, 403, 426, 426, 453, 453, 469, 469, 482, 482, 490, 490, 493, 493, 523, 523, 554, 554, 580, 580, 816, 816, 825, 825, 851, 851, 864, 864, 867, 867, 871, 871, 962, 962, 1005, 1005], "q = (1/2, 0, 1/2)": [68, 68, 96, 96, 109, 109, 113, 113, 128, 128, 137, 137, 142, 142, 172, 172, 175, 175, 185, 185, 196, 196, 220, 220, 222, 222, 226, 226, 234, 234, 240, 240, 259, 259, 285, 285, 287, 287, 289, 289, 292, 292, 317, 317, 317, 317, 356, 356, 404, 404, 430, 430, 452, 452, 467, 467, 480, 480, 490, 490, 493, 493, 523, 523, 558, 558, 578, 578, 820, 820, 822, 822, 853, 853, 861, 861, 867, 867, 871, 871, 962, 962, 1005, 1005], "q = (0, 1/2, 0)": [88, 88, 93, 93, 102, 102, 133, 133, 139, 139, 140, 140, 153, 153, 176, 176, 183, 183, 187, 187, 197, 197, 211, 211, 224, 224, 227, 227, 251, 251, 260, 260, 271, 271, 278, 278, 284, 284, 307, 307, 323, 323, 327, 327, 338, 338, 343, 343, 398, 398, 407, 407, 416, 416, 441, 441, 481, 481, 496, 496, 538, 538, 538, 538, 559, 559, 560, 560, 815, 815, 822, 822, 836, 836, 837, 837, 924, 924, 929, 929, 942, 942, 950, 950], "q = (1/2, 1/2, 0)": [92, 92, 92, 92, 109, 109, 109, 109, 145, 145, 145, 145, 165, 165, 165, 165, 193, 193, 193, 193, 202, 202, 202, 202, 224, 224, 224, 224, 250, 250, 250, 250, 270, 270, 270, 270, 304, 304, 304, 304, 327, 327, 327, 327, 337, 337, 337, 337, 400, 400, 400, 400, 433, 433, 433, 433, 486, 486, 486, 486, 538, 538, 538, 538, 560, 560, 560, 560, 819, 819, 819, 819, 837, 837, 837, 837, 927, 927, 927, 927, 945, 945, 945, 945], "q = (1/2, 1/2, 1/2)": [94, 94, 94, 94, 142, 142, 142, 142, 147, 147, 147, 147, 170, 170, 170, 170, 189, 189, 189, 189, 202, 202, 202, 202, 212, 212, 212, 212, 223, 223, 223, 223, 273, 273, 273, 273, 293, 293, 293, 293, 314, 314, 314, 314, 330, 330, 330, 330, 439, 439, 439, 439, 459, 459, 459, 459, 476, 476, 476, 476, 502, 502, 502, 502, 562, 562, 562, 562, 822, 822, 822, 822, 844, 844, 844, 844, 899, 899, 899, 899, 974, 974, 974, 974], "q = (0, 1/2, 1/2)": [98, 98, 101, 101, 139, 139, 140, 140, 144, 144, 148, 148, 159, 159, 178, 178, 186, 186, 192, 192, 193, 193, 204, 204, 215, 215, 217, 217, 223, 223, 223, 223, 264, 264, 287, 287, 289, 289, 293, 293, 306, 306, 319, 319, 329, 329, 331, 331, 435, 435, 446, 446, 449, 449, 468, 468, 474, 474, 479, 479, 498, 498, 505, 505, 558, 558, 567, 567, 816, 816, 826, 826, 840, 840, 849, 849, 898, 898, 900, 900, 971, 971, 976, 976]}, "dispersion_cm-1": {"(ζ, 0, 0)": {"ζ = 0": [0, 0, 0, 32, 87, 97, 106, 107, 114, 124, 137, 142, 157, 160, 174, 174, 177, 178, 181, 181, 183, 187, 197, 215, 217, 235, 242, 243, 248, 263, 265, 271, 279, 283, 285, 288, 291, 292, 298, 303, 311, 314, 319, 324, 342, 348, 350, 351, 372, 385, 398, 403, 424, 433, 439, 467, 468, 471, 491, 498, 520, 535, 538, 547, 550, 558, 564, 577, 812, 821, 821, 824, 842, 846, 852, 858, 885, 894, 910, 913, 940, 944, 952, 957], "ζ = 1/4*": [20, 30, 34, 49, 86, 87, 93, 107, 113, 127, 141, 145, 155, 161, 170, 171, 173, 176, 181, 182, 184, 191, 193, 214, 229, 234, 238, 241, 250, 262, 265, 272, 274, 279, 288, 289, 295, 295, 298, 302, 311, 312, 324, 327, 340, 344, 348, 350, 378, 386, 395, 398, 426, 432, 444, 464, 468, 470, 492, 496, 524, 534, 540, 547, 550, 553, 568, 576, 813, 819, 822, 823, 843, 846, 853, 857, 886, 892, 912, 913, 941, 943, 954, 957], "ζ = 1/2": [32, 32, 59, 59, 87, 87, 95, 95, 110, 110, 150, 150, 159, 159, 165, 165, 172, 172, 182, 182, 189, 189, 205, 205, 234, 234, 238, 238, 256, 256, 266, 266, 277, 277, 288, 288, 299, 299, 299, 299, 311, 311, 333, 333, 335, 335, 349, 349, 389, 389, 390, 390, 430, 430, 455, 455, 469, 469, 494, 494, 530, 530, 546, 546, 548, 548, 573, 573, 816, 816, 823, 823, 844, 844, 855, 855, 890, 890, 914, 914, 942, 942, 956, 956]}, "(0, ζ, 0)": {"ζ = 0": [0, 0, 0, 32, 88, 97, 106, 107, 114, 124, 137, 142, 153, 157, 160, 174, 177, 178, 181, 183, 185, 187, 197, 215, 217, 235, 243, 247, 248, 254, 265, 271, 273, 279, 283, 285, 288, 291, 298, 303, 314, 319, 321, 324, 336, 345, 348, 372, 376, 385, 398, 403, 424, 437, 439, 456, 471, 489, 491, 498, 514, 535, 538, 547, 550, 557, 564, 577, 812, 817, 821, 821, 842, 846, 850, 858, 885, 894, 913, 940, 944, 944, 951, 952], "ζ = 1/4*": [45, 46, 79, 90, 106, 109, 110, 114, 128, 135, 141, 155, 159, 159, 159, 165, 171, 174, 178, 180, 182, 195, 211, 216, 216, 234, 239, 242, 248, 256, 256, 261, 261, 273, 275, 290, 292, 296, 307, 311, 315, 319, 323, 333, 333, 336, 339, 358, 382, 400, 401, 404, 419, 432, 434, 452, 470, 490, 491, 498, 523, 536, 542, 546, 547, 558, 562, 573, 813, 816, 820, 822, 840, 841, 843, 846, 902, 910, 922, 937, 943, 947, 948, 951], "ζ = 1/2": [88, 88, 93, 93, 102, 102, 133, 133, 139, 139, 140, 140, 153, 153, 176, 176, 183, 183, 187, 187, 197, 197, 211, 211, 224, 224, 227, 227, 251, 251, 260, 260, 271, 271, 278, 278, 284, 284, 307, 307, 323, 323, 327, 327, 338, 338, 343, 343, 398, 398, 407, 407, 416, 416, 441, 441, 481, 481, 496, 496, 538, 538, 538, 538, 559, 559, 560, 560, 815, 815, 822, 822, 836, 836, 837, 837, 924, 924, 929, 929, 942, 942, 950, 950]}, "(0, 0, ζ)": {"ζ = 0": [0, 0, 0, 32, 87, 97, 106, 107, 114, 124, 137, 142, 153, 157, 160, 177, 177, 178, 181, 181, 183, 187, 197, 215, 217, 235, 242, 243, 248, 254, 265, 271, 273, 279, 285, 288, 291, 292, 298, 303, 314, 315, 321, 324, 335, 345, 351, 372, 383, 385, 398, 403, 424, 433, 440, 456, 468, 471, 489, 492, 498, 535, 547, 550, 557, 564, 577, 583, 812, 817, 821, 822, 842, 846, 850, 852, 858, 885, 894, 918, 940, 951, 952, 1019], "ζ = 1/4*": [54, 59, 63, 82, 98, 99, 116, 123, 125, 128, 136, 141, 144, 158, 163, 167, 170, 173, 175, 181, 187, 203, 207, 217, 220, 227, 231, 231, 236, 244, 256, 263, 263, 267, 272, 280, 285, 286, 298, 307, 310, 310, 319, 322, 323, 329, 345, 369, 389, 398, 414, 420, 442, 450, 452, 458, 470, 474, 482, 484, 499, 513, 539, 540, 558, 561, 578, 582, 814, 816, 823, 824, 847, 849, 853, 857, 861, 879, 886, 891, 954, 956, 978, 1016], "ζ = 1/2": [67, 67, 100, 100, 107, 107, 114, 114, 129, 129, 134, 134, 141, 141, 171, 171, 176, 176, 184, 184, 198, 198, 215, 215, 222, 222, 226, 226, 237, 237, 240, 240, 254, 254, 282, 282, 286, 286, 293, 293, 302, 302, 314, 314, 317, 317, 355, 355, 403, 403, 426, 426, 453, 453, 469, 469, 482, 482, 490, 490, 493, 493, 523, 523, 554, 554, 580, 580, 816, 816, 825, 825, 851, 851, 864, 864, 867, 867, 871, 871, 962, 962, 1005, 1005]}}, "density_of_states": {"bin_width_cm-1": 100, "percent_of_modes": [6, 20, 21, 12, 14, 9, 0, 0, 12, 6, 0]}, "mean_frequency_cm-1": 406, "mean_frequency_by_element_cm-1": {"Mn": 189, "Fe": 193, "Si": 577, "O": 471}, "debye_temperature_of_the_mean_frequency_K": 779, "widest_gap_cm-1": 229, "branch_groups": [{"branches": 68, "range_cm-1": [0, 583], "kinetic_energy_percent": {"O": 55, "Fe": 18, "Mn": 18, "Si": 10}}, {"branches": 4, "range_cm-1": [812, 826], "kinetic_energy_percent": {"O": 87, "Si": 13}}, {"branches": 12, "range_cm-1": [836, 1019], "kinetic_energy_percent": {"O": 61, "Si": 39}}], "zero_point_energy_meV_per_atom": 75.5, "vibrational_free_energy_meV_per_atom": {"50 K": 75, "100 K": 74, "200 K": 66, "298 K": 51, "600 K": -30, "1000 K": -192}, "vibrational_entropy_J_per_K_mol_atoms": {"50 K": 0.9, "100 K": 4.2, "200 K": 11.7, "298 K": 18.1, "600 K": 32.5, "1000 K": 44.4}, "isochoric_heat_capacity_J_per_K_mol_atoms": {"50 K": 2.4, "100 K": 7.4, "200 K": 14.3, "298 K": 18.0, "600 K": 22.5, "1000 K": 24.0}, "isochoric_specific_heat_at_298_K_J_per_g_K": 0.622, "mean_on_site_force_constant_N_per_m": {"Mn": 149, "Fe": 143, "Si": 708, "O": 267}, "rms_displacement_along_one_axis_at_298_K_Å": {"Mn": 0.091, "Fe": 0.077, "Si": 0.066, "O": 0.083}, "rms_displacement_along_one_axis_at_0_K_Å": {"Mn": 0.046, "Fe": 0.043, "Si": 0.041, "O": 0.056}, "rms_displacement_by_axis_at_298_K_Å": {"Mn": {"a": 0.113, "b": 0.081, "c": 0.075}, "Fe": {"a": 0.072, "b": 0.079, "c": 0.081}, "Si": {"a": 0.07, "b": 0.07, "c": 0.059}, "O": {"a": 0.087, "b": 0.086, "c": 0.076}}}, "ground_state": {"method": "r²SCAN+U", "program": "dft", "energy_above_hull_meV_per_atom": 8, "magnetic_order": "antiferromagnetic"}, "notes_on_the_results": {"notes": ["The zone's boundary is listed only where a wave doubles the cell. The softest mode there has 36% of its kinetic energy on Mn, 31% on O, 20% on Fe and 12% on Si, and moves the atoms mostly along b.", "The forces are those of its calculated antiferromagnetic order at 0 K."]}, "run_times": {"this_property": ["r²SCAN+U single point, 115 runs (spin-polarised): from 41 s (28 atoms, 96 k-points) to 7.2 min (56 atoms, 48 k-points) on 16 vCPUs, summing to 4.3 h.", "PBEsol+U single point, 3 runs (28 atoms, spin-polarised): from 17 s (36 k-points) to 3.5 min (120 k-points) on 4 vCPUs, summing to 6.0 min.", "PBEsol+U search for the lowest filling of the orbitals (28 atoms, 8 k-points, spin-polarised, light settings): 27 s on 4 vCPUs (Intel Xeon 6975P-C).", "PBEsol+U relaxation (28 atoms, 36 k-points, spin-polarised, 6 steps): 71 s on 4 vCPUs (Intel Xeon Platinum 8488C).", "PBEsol+U single point with band energies, 2 runs (28 atoms, 120 k-points, spin-polarised): 63 s (bands at 93 k-points) and 1.9 min (bands at 10 k-points) on 4 vCPUs.", "PBEsol+U DFPT permittivity and Born charges with their ground state (28 atoms, 48 k-points, 192-point k-mesh for the field's response in a reduced basis, spin-polarised): 3.5 min on one H100 GPU.", "phonopy, phonon spectrum and thermal properties from given force constants (28 atoms): 11 s on 4 vCPUs (Intel Xeon).", "phonopy, phonon density of states from given force constants (28 atoms): 2 s on 4 vCPUs (Intel Xeon).", "phonopy, phonon dispersion from given force constants (28 atoms): 2 s on 4 vCPUs (Intel Xeon).", "Together these used 70 vCPU-hours and 3.5 min of an H100."]}}